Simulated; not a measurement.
{"formula": "SrSn3Br8", "space_group": "R-3m", "property": "refractive index and optical absorption", "method": {"name": "r²SCAN+rVV10 by independent particles, moved to HSE06's gap, without excitons, local fields, phonons or spin–orbit coupling", "program": "dft", "known_error": "In our tests on 54 crystals with direct gaps over 1.2 eV, it missed the refractive index measured below the gap by 3% on average, while Abbe numbers were about a quarter too high, and absorption near the edge was often only half the measured."}, "notes": ["Local fields would lower the index and the absorption most for light polarised perpendicular to its layers. In our tests on four layered semiconductors, that index less the one within the layers was 0.2 to 0.6 too high, so a large birefringence may be half the real one, and a small one many times too small or of the wrong sign.", "The onsets share the error of HSE06's gap. In our tests on 31 oxides and halides of Zn, Cd, Ga, In, Ge, Sn or Sb, HSE06's gap was nearly always narrower than the measured one, by 0.55 eV on average.", "Coordinates of k are in the reciprocal axes of the conventional cell.", "The remaining notes are on the crystal's structure and ground state.", "The gap of a halide in r²SCAN+rVV10 is typically 25 to 35% too narrow, by our tests."], "caution": "Some of these results are doubtful; see the notes after them.", "values": {"refractive_index_at_long_wavelengths": 2.16, "electronic_permittivity": 4.68, "refractive_index_at_589_nm": 2.28, "refractive_index_at_589_nm_by_polarisation": {"across c": 2.31, "along c": 2.22}, "birefringence_at_long_wavelengths": 0.09, "birefringence_at_589_nm": 0.096, "abbe_number": 13, "onset_of_direct_absorption_at_1_per_μm_eV": 3.23, "onset_above_band_gap_eV": 0.31, "onset_of_direct_absorption_at_10_per_μm_eV": 3.64, "direct_absorption_at_589_nm_per_μm": 0, "efficiency_of_an_ideal_solar_cell_0.5_μm_thick_by_direct_absorption_percent": 2.3}, "structure": {"cell": {"a": 8.805, "c": 18.485}, "sites": [["Sr", "3a", 0, 0, 0], ["Sn", "9e", 0.5, 0, 0], ["Br", "6c", 0, 0, 0.2455], ["Br", "18h", 0.1642, 0.8358, 0.58]], "relaxed_in": "r²SCAN+rVV10", "starting_structure": "a calculated one from the Alexandria database"}, "ground_state": {"method": "r²SCAN+rVV10", "program": "dft", "energy_above_hull_meV_per_atom": 52, "magnetic_order": "none"}, "notes_on_the_results": {"notes": ["Every transition is moved up by 0.51 eV, which makes the least direct gap 3.16 eV, as in HSE06. The band gap in HSE06 is 2.92 eV, and without phonons nothing is absorbed between the two.", "The transition across r²SCAN+rVV10's least direct gap, at the zone-boundary point k = (0, 0, 1.5), is weak: its Kane energy 2|p|²/m is 0.93 eV, as a mean over polarisations (0.00 across c and 2.8 along c). The first transition at that point whose mean Kane energy is 1 eV or more lies 1.13 eV higher.", "Some polarisation reaches 1 per μm at 3.17 eV, and at 3.54 eV all of them do, a spread of 0.37 eV. By axis, it is first reached at 3.54 eV across c and 3.17 eV along c.", "Up to 10 eV, the mean ε₂, smoothed by 0.1 eV, has peaks of 1.5 at 3.8 eV, 9.5 at 5.0 eV and 7.6 at 6.2 eV.", "Sunlight (AM1.5G) offers 2.3 mA/cm² above the band gap of 2.92 eV, of which a film 500 nm thick on a mirror, with no reflection at its front, absorbs 1.0 by direct transitions. With only the radiative loss of a perfect absorber with that gap, a film's efficiency would be 2.3%.", "Spin–orbit coupling, which is left out, narrows the least direct gap by 0.07 eV, and may move the onsets by as much."]}, "run_times": {"this_property": ["HSE06 single point with band energies (12 atoms, 3×3×3 k-mesh, bands at 3 k-points): 40 s on 16 vCPUs (Intel Xeon).", "r²SCAN+rVV10 single point with independent-particle optics (12 atoms, 50 k-points, 130 bands, k·p interpolation between the k-points): 43 s on 4 vCPUs (Intel Xeon).", "r²SCAN+rVV10 single point with independent-particle optics (12 atoms, 50 k-points, 1 k-point for the optics, 34 empty bands): 27 s on 4 vCPUs (Intel Xeon).", "Together these used 15 vCPU-minutes."]}}